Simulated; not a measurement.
{"formula": "BaMg2Ge2", "space_group": "I4/mmm", "property": "Raman spectrum", "method": {"name": "harmonic modes at Γ, from force constants by perturbation theory in r²SCAN", "program": "The DFT code, with our own scripts for the modes and their symmetries", "known_error": "In our tests on 8 metals, half of 23 measured Raman lines were met within 2.1%, but three were 13 to 15% off."}, "notes": ["Only a few kinds of bond are examined in naming a mode's motion, so it may also stretch others.", "The lines' areas aren't calculated.", "The k-points can move a metal's low modes far: in our tests a denser mesh raised one by half in one metal, and made a large imaginary one real in another."], "caution": "Some of these results are doubtful; see the notes after them.", "values": {"lines_allowed_by_symmetry": 4, "strongest_line_cm-1": null, "strongest_line_percent_of_area": null, "strongest_line_efficiency_1e-9_per_cm_per_sr": null, "total_efficiency_1e-9_per_cm_per_sr": null, "lines": [{"frequency_cm-1": 81, "symmetry": "Eg", "kinetic_energy_and_motion": "Ge 92%"}, {"frequency_cm-1": 194, "symmetry": "A1g", "kinetic_energy_and_motion": "Ge 100%; stretches Ge–Ge"}, {"frequency_cm-1": 211, "symmetry": "B1g", "kinetic_energy_and_motion": "Mg 100%; stretches Mg–Ge"}, {"frequency_cm-1": 260, "symmetry": "Eg", "kinetic_energy_and_motion": "Mg 92%; stretches Mg–Ge"}], "optical_modes_by_where_symmetry_allows_them": {"Raman": "A1g + B1g + 2Eg", "infrared": "2A2u + 2Eu"}}, "structure": {"cell": {"a": 4.666, "c": 11.353}, "sites": [["Ba", "2a", 0, 0, 0], ["Mg", "4d", 0, 0.5, 0.25], ["Ge", "4e", 0, 0, 0.3839]], "relaxed_in": "r²SCAN", "starting_structure": "a measured one from the Crystallography Open Database"}, "ground_state": {"method": "r²SCAN", "program": "dft", "energy_above_hull_meV_per_atom": 0, "magnetic_order": "none"}, "notes_on_the_results": {"notes": ["In r²SCAN the crystal has no gap, so any laser would be in resonance.", "A separate calculation of its harmonic spectrum, by frozen waves, found no imaginary mode at its own wavevectors."]}, "run_times": {"this_property": ["r²SCAN DFPT Γ-point phonons with their ground state (5 atoms, 864 k-points): 1.9 min on 16 vCPUs (AMD EPYC)."]}}